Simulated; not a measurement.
{"formula": "In4GeS3", "space_group": "I4/mmm", "property": "surface energy and work function", "of": {"face": "(1 0 1)", "terminations": ["InS, with InGe at 1.25 Å beneath it as cut", "InS, with InS at 1.26 Å and InGe at 2.51 Å beneath it as cut"]}, "method": {"name": "r²SCAN on a slab", "program": "dft", "known_error": "In our r²SCAN tests, work functions were 0.2 eV too low on average and up to 0.7 (37 faces of 16 crystals), and five elements' mean surface energies within 21% of measurement; compounds' are untested."}, "notes": ["The surface stress is rough: in our test on one face of a metal, it went from 0.8 to 1.9 N/m with the mesh and the thickness.", "The cut breaks 14.2 In–S (2.80 to 2.83 Å) and 2.8 In–Ge (2.81 Å) bonds per nm², for the two new faces together.", "The slab's two sides differ, so its energy and stress are their means, and any pair of numbers is in the order of the terminations.", "The slab is bare and stoichiometric. A learned potential (PET-OMat) chose its cut and starting positions, from which r²SCAN relaxed it, with its middle held. A reconstruction may have been missed, and no other thickness was tried."], "values": {"mean_surface_energy_J_per_m2": 0.45, "work_function_eV": [4.33, 4.32], "mean_tensile_surface_stress_averaged_over_directions_N_per_m": 0.6, "outer_atoms_move_out_from_slab_middle_A": [{"S": -0.02, "In": -0.16}, {"In": -0.13, "S": 0.06}]}, "structure": {"cell": {"a": 5.624, "c": 11.201}, "sites": [["In", "4c", 0, 0.5, 0], ["In", "4e", 0, 0, 0.2476], ["Ge", "2a", 0, 0, 0], ["S", "2b", 0, 0, 0.5], ["S", "4d", 0, 0.5, 0.25]], "relaxed_in": "r²SCAN", "starting_structure": "a calculated one from the Alexandria database", "slab": {"atoms": 24, "thickness_A": 15.1, "surface_cell": {"a": 5.62, "b": 6.87, "gamma": 114.2}}}, "ground_state": {"method": "r²SCAN", "program": "dft", "energy_above_hull_meV_per_atom": 102, "magnetic_order": "none"}, "notes_on_the_results": {"notes": ["Another cut of this face gives 0.46 J/m², as the mean of its two sides.", "Another cut of this face gives 0.44 J/m²."]}, "run_times": {"this_property": ["The learned potential PET-OMat, first guess at the structure, which DFT may not use (8 atoms): 13 s on 4 vCPUs (AMD EPYC).", "The learned potential PET-OMat, screening and relaxations of candidate slabs, 3 runs (at most 112 atoms): from 26 s (1 face) to 5.7 min (13 faces) on 16 vCPUs, summing to 7.1 min.", "r²SCAN relaxation in a fixed cell (32 atoms, 28 k-points, cell with vacuum, 6 steps): 44 s on 16 vCPUs (AMD EPYC).", "r²SCAN single point, 3 runs: from 36 s (8 atoms, 1,200 k-points) to 78 s (32 atoms, 50 k-points, cell with vacuum) on 4 vCPUs, summing to 2.8 min.", "r²SCAN single point (8 atoms, 1,200 k-points): 4 s on one H100 GPU.", "r²SCAN relaxation in a fixed cell, 4 runs (cell with vacuum): from 21 s (24 atoms, 49 k-points, 5 steps) to 58 s (48 atoms, 21 k-points, 5 steps) on 16 vCPUs, summing to 3.1 min.", "r²SCAN single point, 5 runs: from 26 s (24 atoms, 100 k-points, cell with vacuum) to 67 s (48 atoms, 50 k-points, cell with vacuum) on 16 vCPUs, summing to 3.8 min.", "Together these used 4.1 vCPU-hours and 4 s of an H100.", "These runs were for 5 cuts of its faces together."]}}